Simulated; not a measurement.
{"formula": "CaTa4O11", "space_group": "P6_322", "property": "core-level shift in X-ray photoemission", "of": {"line": "O 1s", "reference": "IrO₂, in space group 136"}, "method": {"name": "r²SCAN without spin–orbit coupling, with a core electron taken out of one atom in a supercell of 96 atoms, and the valence electrons relaxed (ΔSCF). Our own script subtracts the reference crystal's result", "program": "VASP 6.6.1, with our DFT code and pydefect 0.10.1 for a charged supercell's images", "known_error": "In our tests on 16 lines of oxides with a gap, 11 shifts were 0.4 to 1.5 eV above the measured ones, by 1.1 on average, and the others, which were Ti's and those of the narrow-gap Bi₂O₂Se, were up to 0.8 below them."}, "notes": ["The hole leaves the supercell charged. The screening part includes a correction of +0.40 eV for its periodic images, with the electrons' permittivity of 4.7 to 4.9 that our DFT code gives in r²SCAN.", "Counted from the valence band's top, as the known error's measurements of such crystals are too, a shift tells as much of that top as of the atom's charge. Counted from the Fermi level, as most spectra are, the line would lie higher by up to that top's real distance from the conduction band. The top is r²SCAN's, whose error differs between kinds of state, so a small shift between two crystals with unlike tops may be the functional's.", "The sites of O are numbered as the structure lists them, and a value without a site is the mean over its atoms.", "A positive shift is a higher binding energy than the reference's. The initial-state part is from the level's depth in the ground state, and the screening part is positive where the hole is screened less well than in the reference. Satellites, vibrations and surfaces are left out.", "The level's depth is from the crystal's own cell, and the screening part from two runs of the supercell with the same settings, with the hole and without. There the hole's atom is a species of its own, and the others may have softer PAW files.", "The reference was calculated at its measured structure.", "The remaining notes are on the crystal's structure and ground state.", "In a wide-gap oxide of Ti, V, Nb, Ta, Mo or W, the gap in r²SCAN is typically 0 to 15% below the measured edge of absorption, by our tests.", "With spin–orbit coupling a gap in r²SCAN is usually too narrow, so it needn't be nearer the real one than the gap without."], "structure": {"cell": {"a": 6.222, "c": 12.287}, "sites": [["Ca", "2c", "1/3", "2/3", 0.25], ["Ta", "2d", "1/3", "2/3", 0.75], ["Ta", "6g", 0.6414, 0, 0], ["O", "4f", "1/3", "2/3", 0.034], ["O", "6g", 0.2457, 0, 0], ["O", "12i", 0.0545, 0.4343, 0.6557]], "relaxed_in": "r²SCAN", "starting_structure": "a measured one from the Crystallography Open Database"}, "values": {"binding_energy_from_the_valence_band_top_eV": 527.86, "binding_energy_shift_eV": -2.14, "initial_state_part_eV": -3.63, "screening_part_eV": 1.48, "binding_energy_from_the_valence_band_top_by_site_eV": {"O1": 528.19, "O2": 527.83, "O3": 527.76}, "binding_energy_shift_by_site_eV": {"O1": -1.81, "O2": -2.17, "O3": -2.24}, "initial_state_part_by_site_eV": {"O1": -3.46, "O2": -3.55, "O3": -3.72}, "screening_part_by_site_eV": {"O1": 1.65, "O2": 1.38, "O3": 1.48}, "counted_from": "the valence band's top", "reference_counted_from": "the Fermi level"}, "ground_state": {"method": "r²SCAN", "program": "our DFT code", "energy_above_hull_meV_per_atom": 0, "magnetic_order": "none"}, "run_times": {"this_property": ["Our DFT code, r²SCAN DFPT permittivity and Born charges with their ground state (32 atoms, 32 k-points, further k-points of its own for the field's response): 32 s on 16 vCPUs (AMD EPYC).", "pydefect, image-charge correction: 3 s on 4 vCPUs (AMD EPYC).", "Its runs, timed or not, include those on its reference."]}}